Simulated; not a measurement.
{"formula": "V3Mn", "space_group": "Cmcm", "property": "relaxed structure and formation energy", "method": {"name": "r²SCAN", "program": "dft", "known_error": "On magnetic metals in our tests, it missed measured formation enthalpies by 0.08 eV per atom and volumes by 2% on average. Its competing phases and elements may have used any of our builds. Put on one zero, their energies agreed within 0.13 meV per atom in nine of ten, but about one magnetic run in fifty ended in another state."}, "notes": ["A learned potential took the relaxation's first steps, and DFT finished it. No distortion of lower symmetry was looked for, except any that an order of spins or orbitals brings, so the crystal may be unstable against one.", "The hull is built from a list of measured and predicted phases of these elements, in the same method. Most of those were relaxed by a learned potential and then loosely by DFT, which in a few left the potential's cell as it was.", "In our tests the cohesive energies of 22 transition metals missed by 0.4 eV per atom on average, and a compound carries its elements' errors in proportion.", "The states at the Fermi level are averaged over about 0.1 eV.", "A label such as V1 counts that element's sites, in the structure's order.", "The formation energy is relative to bcc V and antiferromagnetic δ-Mn (lower in r²SCAN than its usual form).", "r²SCAN can give a metal moments that are too large, or that the real one lacks, and can choose the wrong order."], "values": {"formation_energy_eV_per_atom": -0.062, "energy_above_hull_meV_per_atom": 50, "cohesive_energy_eV_per_atom": 4.37, "band_gap_eV": 0.0, "states_at_fermi_level_per_eV_per_atom": 0.91, "unenhanced_sommerfeld_coefficient_mJ_per_K2_per_mol_of_atoms": 2.14, "density_g_per_cm3": 6.69, "volume_Å3_per_atom": 12.89, "magnetic_order": "antiferromagnetic", "kind_of_order_is_decided_in_this_method": true, "net_moment_μB_per_formula_unit": 0.0, "dimensions_of_bonding": 3, "is_polar": false, "nearest_neighbours_Å": {"V–Mn": 2.52}, "neighbours": {"V1": "2 Mn at 2.56 Å and 12 V (6 at 2.57 and 6 at 2.93 to 2.98 Å)", "V2": "4 Mn (2 at 2.52, 1 at 2.94 and 1 at 2.97 Å) and 10 V (6 at 2.57 and 4 at 2.93 to 2.98 Å)", "Mn": "10 V (6 at 2.52 to 2.56 and 4 at 2.94 to 2.97 Å) and 4 Mn (2 at 2.59 and 2 at 2.95 Å)"}, "lowest_mixture_of_other_formulas": [{"formula": "VMn", "space_group": "Pm-3m", "share_of_atoms": 0.5, "formation_energy_eV_per_atom": -0.224, "structure_is_from": "the Materials Project"}, {"formula": "V", "share_of_atoms": 0.5}], "energy_above_that_mixture_meV_per_atom": 50}, "structure": {"cell": {"a": 8.303, "b": 8.407, "c": 2.954}, "sites": [["V", "4c", 0, 0.1252, 0.25], ["V", "8g", 0.2465, 0.3749, 0.25], ["Mn", "4c", 0, 0.6265, 0.25]], "relaxed_in": "r²SCAN", "before_relaxation": {"source": "a calculated one from the Alexandria database", "space_group": "Cmcm", "cell": {"a": 8.262, "b": 8.351, "c": 2.924}, "sites": [["V", "4c", 0, 0.1273, 0.25], ["V", "8g", 0.2431, 0.3746, 0.25], ["Mn", "4c", 0, 0.6248, 0.25]]}}, "notes_on_the_results": {"notes": ["Another structure of this formula, one from Alexandria in space group Immm, lies 33 meV per atom below the crystal. That structure has a formation energy of −0.095 eV per atom and 12.4 Å³ per atom, and is listed with 4 atoms in its primitive cell. On its own mesh of k-points, that structure's gap is zero in r²SCAN."]}, "run_times": {"relaxation_and_ground_state": ["The learned potential PET-OMat, first guess at the structure, which DFT may not use (8 atoms): 10 s on 4 vCPUs (AMD EPYC).", "r²SCAN single point, 58 runs (8 atoms): from 10 s (324 k-points, light settings) to 93 s (300 k-points, spin-polarised, light settings) on 4 vCPUs, summing to 41 min.", "r²SCAN single point, 21 runs (spin-polarised): from 9 s (16 atoms, 150 k-points, light settings) to 31 s (8 atoms, 900 k-points) on 16 vCPUs (Intel Xeon), summing to 5.7 min.", "r²SCAN relaxation, 11 runs: from 12 s (8 atoms, 900 k-points, 4 steps) to 2.1 min (16 atoms, 450 k-points, spin-polarised, 6 steps) on 16 vCPUs (Intel Xeon), summing to 8.3 min.", "r²SCAN single point, 4 runs (8 atoms, spin-polarised): from 19 s (80 k-points) to 94 s (256 k-points, light settings) on 4 vCPUs, summing to 4.5 min.", "r²SCAN single point with band energies (8 atoms, 900 k-points, bands at 326 k-points, spin-polarised): 20 s on 16 vCPUs (AMD EPYC).", "Together these used 6.8 vCPU-hours."]}}